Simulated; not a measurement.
{"formula": "Sc5Zn4Ga", "space_group": "P4/mmm", "property": "relaxed structure and formation energy", "method": {"name": "r²SCAN", "program": "dft", "known_error": "On alloys and other crystals with few anions or none in our tests, it missed measured formation enthalpies by 0.05 eV per atom and volumes by 1.5% on average. Its competing phases and elements may have used any of our builds. Put on one zero, their energies agreed within 0.13 meV per atom in nine of ten, but about one magnetic run in fifty ended in another state."}, "notes": ["A learned potential took the relaxation's first steps, and DFT finished it. No distortion of lower symmetry was looked for, except any that an order of spins or orbitals brings, so the crystal may be unstable against one.", "The hull is built from a list of measured and predicted phases of these elements, in the same method. Most of those were relaxed by a learned potential and then loosely by DFT, which in a few left the potential's cell as it was.", "In our tests the cohesive energies of 22 transition metals missed by 0.4 eV per atom on average, and a compound carries its elements' errors in proportion.", "The states at the Fermi level are averaged over about 0.1 eV.", "A label such as Sc1 counts that element's sites, in the structure's order.", "The formation energy is relative to hcp Sc (ferromagnetic in r²SCAN, unlike the real metal; the moments lower that metal by about 40 meV per Sc atom), hcp Zn and α-Ga.", "Our list of phases has no other structure of this formula, so none was compared."], "values": {"formation_energy_eV_per_atom": -0.461, "energy_above_hull_meV_per_atom": 7, "cohesive_energy_eV_per_atom": 3.35, "band_gap_eV": 0.0, "states_at_fermi_level_per_eV_per_atom": 0.7, "unenhanced_sommerfeld_coefficient_mJ_per_K2_per_mol_of_atoms": 1.66, "density_g_per_cm3": 4.99, "volume_Å3_per_atom": 18.49, "magnetic_order": "none", "dimensions_of_bonding": 3, "is_polar": false, "nearest_neighbours_Å": {"Sc–Zn": 2.87, "Sc–Ga": 2.9}, "neighbours": {"Sc1": "8 Zn at 2.89 Å and 6 Sc at 3.33 Å", "Sc2": "8 Zn (4 at 2.87 and 4 at 2.88 Å) and 6 Sc (1 at 3.31 and 5 at 3.33 Å)", "Sc3": "4 Zn at 2.89 Å, 4 Ga at 2.90 Å and 6 Sc (1 at 3.31, 4 at 3.33 and 1 at 3.37 Å)", "Zn1": "8 Sc (4 at 2.88 and 4 at 2.89 Å) and 6 Zn (1 at 3.29, 4 at 3.33 and 1 at 3.34 Å)", "Zn2": "8 Sc (4 at 2.87 and 4 at 2.89 Å) and 5 Zn (1 at 3.29 and 4 at 3.33 Å)", "Ga": "8 Sc at 2.90 Å and 4 Ga at 3.33 Å"}, "shortest_distances_of_other_pairs_Å": {"Zn–Ga": 3.36}, "lowest_mixture_of_other_formulas": [{"formula": "Sc6Zn5Ga", "space_group": "Cmmm", "share_of_atoms": 0.8, "formation_energy_eV_per_atom": -0.459, "structure_is_by_analogy": true}, {"formula": "Sc3Zn2Ga", "space_group": "P-3m1", "share_of_atoms": 0.2, "formation_energy_eV_per_atom": -0.509, "structure_is_from": "Alexandria"}], "energy_above_that_mixture_meV_per_atom": 7}, "structure": {"cell": {"a": 3.333, "c": 16.648}, "sites": [["Sc", "1a", 0, 0, 0], ["Sc", "2g", 0, 0, 0.2], ["Sc", "2g", 0, 0, 0.3989], ["Zn", "2h", 0.5, 0.5, 0.1005], ["Zn", "2h", 0.5, 0.5, 0.2983], ["Ga", "1d", 0.5, 0.5, 0.5]], "relaxed_in": "r²SCAN", "before_relaxation": {"source": "a calculated one from the Alexandria database", "space_group": "P4/mmm", "cell": {"a": 3.352, "c": 16.734}, "sites": [["Sc", "1a", 0, 0, 0], ["Sc", "2g", 0, 0, 0.2005], ["Sc", "2g", 0, 0, 0.3989], ["Zn", "2h", 0.5, 0.5, 0.1005], ["Zn", "2h", 0.5, 0.5, 0.2984], ["Ga", "1d", 0.5, 0.5, 0.5]]}}, "notes_on_the_results": {"notes": ["The relaxed crystal is itself among the listed phases, one from Alexandria.", "No lower state came from starting with parallel or opposed spins."]}, "run_times": {"relaxation_and_ground_state": ["The learned potential PET-MAD, first guess at the structure, which DFT may not use (10 atoms): 11 s on 4 vCPUs (AMD EPYC).", "r²SCAN single point, 10 runs (10 atoms): from 11 s (288 k-points, light settings) to 50 s (288 k-points, spin-polarised, light settings) on 4 vCPUs (AMD EPYC), summing to 3.8 min.", "r²SCAN single point, 2 runs (20 atoms, 144 k-points, spin-polarised, light settings): 11 s each on 16 vCPUs (AMD EPYC).", "r²SCAN relaxation (10 atoms, 256 k-points, 5 steps): 10 s on 16 vCPUs (AMD EPYC).", "r²SCAN single point with band energies (10 atoms, 288 k-points, bands at 141 k-points): 10 s on 16 vCPUs (AMD EPYC).", "Together these used 27 vCPU-minutes."]}}